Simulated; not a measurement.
{"formula": "HfBi2", "space_group": "Pnnm", "property": "electric field gradients and quadrupole couplings", "method": {"name": "r²SCAN+rVV10", "program": "dft", "known_error": "In our tests on 74 crystals, 83 quadrupole couplings of various elements lay typically 10% from the measured ones, and within 25% four times in five, though small ones can be far off."}, "notes": ["The gradients are for atoms at rest. Vzz is the tensor's principal value of largest size. A coupling is the size of eQVzz/h, for the isotope's tabulated quadrupole moment Q (Stone, IAEA, INDC(NDS)-0833, 2021, and for Bi arXiv:2503.19488). A site's number counts its element's sites in the structure's order. The gradients are calculated with harder PAW data than usual, which can change the gradients at elements other than Bi by about a tenth.", "Spin–orbit coupling is left out, which can move the gradients at and beside Hf and Bi. In our tests it moved some heavy elements' by next to nothing, and Bi's in Bi₂Se₃ by over half.", "The remaining notes are on the crystal's structure and ground state.", "A real form can lie above another if it is made at high pressure or temperature. DFT can also misrank two forms, as r²SCAN puts rutile above anatase, and hcp Co above bcc."], "caution": "Some of these results are doubtful; see the notes after them.", "values": {"sites": {"Hf1": {"Vzz_1e21_V_per_m2": -5.69, "asymmetry": 0.25, "isotope": "177Hf", "quadrupole_coupling_size_MHz": 463, "highest_NQR_line_MHz": 98.6}, "Hf2": {"Vzz_1e21_V_per_m2": -14.8, "asymmetry": 0.77, "isotope": "177Hf", "quadrupole_coupling_size_MHz": 1202, "highest_NQR_line_MHz": 241}, "Bi1": {"Vzz_1e21_V_per_m2": 47.0, "asymmetry": 0.95, "Vzz_axis": "at 76° to its shortest bond (to Hf)", "isotope": "209Bi", "quadrupole_coupling_size_MHz": 479, "highest_NQR_line_MHz": 73.7}, "Bi2": {"Vzz_1e21_V_per_m2": -62.3, "asymmetry": 0.62, "Vzz_axis": "at 41° to its shortest bond (to Hf)", "isotope": "209Bi", "quadrupole_coupling_size_MHz": 636, "highest_NQR_line_MHz": 103}, "Bi3": {"Vzz_1e21_V_per_m2": 80.2, "asymmetry": 0.62, "Vzz_axis": "at 79° to its shortest bond (to Hf)", "isotope": "209Bi", "quadrupole_coupling_size_MHz": 818, "highest_NQR_line_MHz": 132}, "Bi4": {"Vzz_1e21_V_per_m2": 7.07, "asymmetry": 0.38, "Vzz_axis": "at 77° to its shortest bond (to Hf)", "isotope": "209Bi", "quadrupole_coupling_size_MHz": 72.1, "highest_NQR_line_MHz": 11.9}}}, "structure": {"cell": {"a": 10.198, "b": 15.56, "c": 4.001}, "sites": [["Hf", "4g", 0.022, 0.2463, 0], ["Hf", "4g", 0.1616, 0.5054, 0], ["Bi", "4g", 0.1246, 0.0563, 0], ["Bi", "4g", 0.2651, 0.6992, 0], ["Bi", "4g", 0.3452, 0.3496, 0], ["Bi", "4g", 0.4859, 0.8928, 0]], "relaxed_in": "r²SCAN+rVV10", "starting_structure": "a calculated one from the Materials Project"}, "ground_state": {"method": "r²SCAN+rVV10", "program": "dft", "energy_above_hull_meV_per_atom": 13, "magnetic_order": "none"}, "notes_on_the_results": {"notes": ["By Löwdin's projections, Bi1's p orbital along the axis of Vzz holds 0.96 electrons, and the two across it 1.17 each on average; Bi2's p orbital along the axis of Vzz holds 1.27 electrons, and the two across it 1.01 each on average; Bi3's p orbital along the axis of Vzz holds 0.92 electrons, and the two across it 1.20 each on average. These counts move charge from anions to cations, so they compare only between sites with like neighbours, and to about 0.03 electron. In our tests such counts followed large changes of a gradient, but not always those of about 10%.", "At Hf1 and Hf2, a coarser mesh of k-points may change the gradient by up to a quarter, or by 0.04 × 10²¹ V/m² where it is small.", "Where the asymmetry is near 1, Vzz's sign and axis say little.", "The remaining notes are on the crystal's structure and ground state.", "The crystal lies 13 meV per atom above another structure of this formula, one from Alexandria in space group I4/mcm."]}, "run_times": {"this_property": ["r²SCAN+rVV10 single point with electric field gradients, 2 runs (24 atoms, 800 eV cutoff): 2.9 min (168 k-points) and 7.0 min (330 k-points) on 16 vCPUs (AMD EPYC).", "r²SCAN+rVV10 single point (24 atoms, 168 k-points): 76 s on 16 vCPUs (AMD EPYC).", "Together these used 3.0 vCPU-hours."]}}